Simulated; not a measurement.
{"formula": "Sr2CuAu4Zn3", "space_group": "P-4m2", "property": "electric field gradients and quadrupole couplings", "method": {"name": "r²SCAN", "program": "dft", "known_error": "These runs use's own PAW data, which differ from the ground state's."}, "notes": ["The gradients are for atoms at rest. Vzz is the tensor's principal value of largest size. A coupling is the size of eQVzz/h, for the isotope's tabulated quadrupole moment Q (Stone, IAEA, INDC(NDS)-0833, 2021). A site's number counts its element's sites in the structure's order.", "Spin–orbit coupling is left out, which can move the gradients at and beside Au. In our tests it moved some heavy elements' by next to nothing, and Bi's in Bi₂Se₃ by over half."], "caution": "Some of these results are doubtful; see the notes after them.", "values": {"sites": {"Sr": {"Vzz_1e21_V_per_m2": null}, "Cu": {"Vzz_1e21_V_per_m2": 1.9, "asymmetry": 0.0, "isotope": "63Cu", "quadrupole_coupling_size_MHz": 10.1, "highest_NQR_line_MHz": 5.04}, "Au1": {"Vzz_1e21_V_per_m2": 16.2, "asymmetry": 0.0, "Vzz_axis": "along c", "isotope": "197Au", "quadrupole_coupling_size_MHz": 215, "highest_NQR_line_MHz": 107}, "Au2": {"Vzz_1e21_V_per_m2": 17.7, "asymmetry": 0.0, "Vzz_axis": "along c", "isotope": "197Au", "quadrupole_coupling_size_MHz": 234, "highest_NQR_line_MHz": 117}, "Au3": {"Vzz_1e21_V_per_m2": -7.89, "asymmetry": 0.3, "Vzz_axis": "along c (towards a neighbouring Zn)", "isotope": "197Au", "quadrupole_coupling_size_MHz": 104, "highest_NQR_line_MHz": 53.0}, "Zn1": {"Vzz_1e21_V_per_m2": 2.84, "asymmetry": 0.0, "isotope": "67Zn", "quadrupole_coupling_size_MHz": 8.37, "highest_NQR_line_MHz": 2.51}, "Zn2": {"Vzz_1e21_V_per_m2": -2.25, "asymmetry": 0.13, "isotope": "67Zn", "quadrupole_coupling_size_MHz": 6.62, "highest_NQR_line_MHz": 1.98}}}, "structure": {"cell": {"a": 4.564, "c": 10.058}, "sites": [["Sr", "2g", 0, 0.5, 0.2475], ["Cu", "1a", 0, 0, 0], ["Au", "1c", 0.5, 0.5, 0.5], ["Au", "1d", 0, 0, 0.5], ["Au", "2g", 0, 0.5, 0.8762], ["Zn", "1b", 0.5, 0.5, 0], ["Zn", "2g", 0, 0.5, 0.6235]], "relaxed_in": "r²SCAN", "starting_structure": "a calculated one from the Alexandria database"}, "ground_state": {"method": "r²SCAN", "program": "dft", "energy_above_hull_meV_per_atom": 43, "magnetic_order": "none"}, "notes_on_the_results": {"notes": ["In 10²¹ V/m², Vzz comes out as +0.18 (asymmetry 0.20) at Sr. That isn't given as a value, since it changes much with the k-points.", "By Löwdin's projections in the DFT code, Au1's d orbitals hold 9.77 electrons, and dxy + dx²−y² − (dxz + dyz)/2 − dz² is 0.00, with z along the axis of Vzz; Au2's d orbitals hold 9.77 electrons, and dxy + dx²−y² − (dxz + dyz)/2 − dz² is 0.00, with z along the axis of Vzz; Au3's d orbitals hold 9.75 electrons, and dxy + dx²−y² − (dxz + dyz)/2 − dz² is 0.00, with z along the axis of Vzz. These counts move charge from anions to cations, so they compare only between sites with like neighbours, and to about 0.03 electron. A positive imbalance makes Vzz more positive, but uneven p orbitals, which aren't counted, often outweigh it.", "The gradient at Au1, Au2 and Au3 is less sure than the known error says. Those of linear gold(I) were 11 to 38% too small, and those of square-planar gold(III) up to 1.9 mm/s off, most of all where the measured one is near zero.", "At Cu, Zn1 and Zn2, a coarser mesh of k-points may change the gradient by up to a quarter, or by 0.04 × 10²¹ V/m² where it is small."]}, "run_times": {"this_property": ["r²SCAN single point with electric field gradients (10 atoms, 1,960 k-points): 2.0 min on 4 vCPUs (Intel Xeon).", "r²SCAN single point with electric field gradients on a coarser k-mesh as a check (10 atoms, 968 k-points): 38 s on 4 vCPUs (Intel Xeon).", "r²SCAN single point (10 atoms, 432 k-points): 64 s on 4 vCPUs (AMD EPYC).", "Together these used 15 vCPU-minutes."]}}